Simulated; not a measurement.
{"formula": "Y2IrPdAl4", "space_group": "Amm2", "property": "Bader charges", "method": {"name": "r²SCAN, with Bader's analysis of the density", "program": "our DFT code", "known_error": "In our tests on over 100 crystals, our DFT code's and VASP's mean charges of an element differed by 0.01 e in the median, and by about 0.3 e at most, in perchlorates, where our DFT code's match a calculation with all the electrons."}, "notes": ["Sites are numbered by element in the order of the structure's list, and are given only where an element's atoms differ by 0.05 e or more.", "A Bader charge is not an oxidation state: in a salt it's usually smaller, and in an alloy it also counts how the atoms share the space.", "Our own script averages the atoms' charges, and gives any maximum of the density on a bond between two like atoms of a non-metal or metalloid to those atoms.", "Electrons between the atoms, as in an electride, count as an atom's unless the density has a maximum there.", "The values leave out spin–orbit coupling."], "values": {"mean_charges_e": {"Y": 1.67, "Ir": -4.35, "Pd": -3.24, "Al": 1.06}, "charges_of_unlike_sites_e": {"Al1": 1.17, "Al2": 0.96}, "mean_basin_volumes_Å3": {"Y": 16.0, "Ir": 37.5, "Pd": 31.6, "Al": 12.8}}, "structure": {"cell": {"a": 7.024, "b": 4.201, "c": 10.33}, "sites": [["Y", "2a", 0, 0, 0], ["Y", "2b", 0.5, 0, 0.131], ["Ir", "2a", 0, 0, 0.2783], ["Pd", "2b", 0.5, 0, 0.8519], ["Al", "4c", 0.1929, 0, 0.7197], ["Al", "4c", 0.3032, 0, 0.4123]], "relaxed_in": "r²SCAN", "starting_structure": "a calculated one from the Open Quantum Materials Database"}, "ground_state": {"method": "r²SCAN", "program": "our DFT code", "energy_above_hull_meV_per_atom": 28, "magnetic_order": "none"}, "run_times": {"this_property": ["Our DFT code, r²SCAN single point with Bader charges (8 atoms, 576 k-points): 29 s on 4 vCPUs (AMD EPYC)."]}}